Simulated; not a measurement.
{"formula": "La2Pd4Zn5", "space_group": "Fmmm", "property": "relaxed structure and formation energy", "method": {"name": "r²SCAN", "program": "dft", "known_error": "On alloys and other crystals with few anions or none in our tests, it missed measured formation enthalpies by 0.05 eV per atom and volumes by 1.5% on average. Its competing phases and elements may have used any of our builds. Put on one zero, their energies agreed within 0.13 meV per atom in nine of ten, but about one magnetic run in fifty ended in another state."}, "notes": ["A learned potential took the relaxation's first steps, and DFT finished it. No distortion of lower symmetry was looked for, except any that an order of spins or orbitals brings, so the crystal may be unstable against one.", "The hull is built from a list of measured and predicted phases of these elements, in the same method. Most of those were relaxed by a learned potential and then loosely by DFT, which in a few left the potential's cell as it was.", "In our tests the cohesive energies of 22 transition metals missed by 0.4 eV per atom on average, and a compound carries its elements' errors in proportion.", "The states at the Fermi level are averaged over about 0.1 eV.", "A label such as Zn1 counts that element's sites, in the structure's order.", "The formation energy is relative to double hcp La, fcc Pd (ferromagnetic in r²SCAN, unlike the real metal; the moments lower that metal by about 10 meV per Pd atom) and hcp Zn.", "Our list of phases has no other structure of this formula, so none was compared."], "values": {"formation_energy_eV_per_atom": -0.653, "energy_above_hull_meV_per_atom": 13, "cohesive_energy_eV_per_atom": 3.53, "band_gap_eV": 0.0, "states_at_fermi_level_per_eV_per_atom": 0.43, "unenhanced_sommerfeld_coefficient_mJ_per_K2_per_mol_of_atoms": 1.0, "density_g_per_cm3": 8.22, "volume_Å3_per_atom": 18.93, "magnetic_order": "none", "dimensions_of_bonding": 3, "is_polar": false, "nearest_neighbours_Å": {"Pd–Zn": 2.57, "La–Pd": 3.07}, "neighbours": {"La": "6 Pd (4 at 3.07 and 2 at 3.27 Å) and 10 Zn (4 at 3.23, 2 at 3.57 and 4 at 3.63 Å)", "Pd": "5 Zn (2 at 2.57, 1 at 2.58 and 2 at 2.63 Å), 3 Pd (1 at 3.02 and 2 at 3.17 Å) and 3 La (2 at 3.07 and 1 at 3.27 Å)", "Zn1": "4 Pd at 2.58 Å, 4 Zn at 2.73 Å and 4 La at 3.57 Å [distorted icosahedron]", "Zn2": "4 Pd at 2.63 Å, 4 Zn (2 at 2.65 and 2 at 2.73 Å) and 4 La at 3.63 Å", "Zn3": "4 Pd at 2.57 Å, 2 Zn at 2.65 Å and 4 La at 3.23 Å"}, "lowest_mixture_of_other_formulas": [{"formula": "LaPd2Zn3", "space_group": "P6/mmm", "share_of_atoms": 0.843, "formation_energy_eV_per_atom": -0.64, "structure_is_by_analogy": true}, {"formula": "La6Pd13Zn4", "space_group": "Im-3m", "share_of_atoms": 0.127, "formation_energy_eV_per_atom": -0.825, "structure_is_from": "the Materials Project"}, {"formula": "La3Pd4Zn4", "space_group": "Immm", "share_of_atoms": 0.03, "formation_energy_eV_per_atom": -0.721, "structure_is_from": "the Materials Project"}], "energy_above_that_mixture_meV_per_atom": 13}, "structure": {"cell": {"a": 5.303, "b": 9.528, "c": 16.486}, "sites": [["La", "8i", 0, 0, 0.3547], ["Pd", "16m", 0, 0.1585, 0.1271], ["Zn", "4a", 0, 0, 0], ["Zn", "8e", 0.25, 0.25, 0], ["Zn", "8f", 0.25, 0.25, 0.25]], "relaxed_in": "r²SCAN", "before_relaxation": {"source": "a calculated one from the Alexandria database", "space_group": "Fmmm", "cell": {"a": 5.364, "b": 9.544, "c": 16.682}, "sites": [["La", "8i", 0, 0, 0.3552], ["Pd", "16m", 0, 0.1584, 0.1275], ["Zn", "4a", 0, 0, 0], ["Zn", "8e", 0.25, 0.25, 0], ["Zn", "8f", 0.25, 0.25, 0.25]]}}, "notes_on_the_results": {"notes": ["The relaxed crystal is itself among the listed phases, one from Alexandria.", "No lower state came from starting with parallel spins."]}, "run_times": {"relaxation_and_ground_state": ["The learned potential PET-MAD, first guess at the structure, which DFT may not use (11 atoms): 13 s on 4 vCPUs (AMD EPYC).", "r²SCAN single point, 4 runs (11 atoms): from 13 s (192 k-points, light settings) to 31 s (192 k-points, spin-polarised, light settings) on 4 vCPUs (AMD EPYC), summing to 95 s.", "r²SCAN single point (11 atoms, 480 k-points): 11 s on 16 vCPUs (AMD EPYC).", "r²SCAN relaxation (11 atoms, 192 k-points, 6 steps): 13 s on 16 vCPUs (AMD EPYC).", "r²SCAN single point with band energies (11 atoms, 240 k-points, bands at 200 k-points): 37 s on 16 vCPUs (AMD EPYC).", "Together these used 23 vCPU-minutes."]}}